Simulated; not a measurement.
{"formula": "Ca2Au", "space_group": "C2/m", "property": "electric field gradients and quadrupole couplings", "method": {"name": "r²SCAN", "program": "dft", "known_error": "These runs use's own PAW data, which differ from the ground state's."}, "notes": ["The gradients are for atoms at rest. Vzz is the tensor's principal value of largest size. A coupling is the size of eQVzz/h, for the isotope's tabulated quadrupole moment Q (Stone, IAEA, INDC(NDS)-0833, 2021). A site's number counts its element's sites in the structure's order.", "Spin–orbit coupling is left out, which can move the gradients at and beside Au. In our tests it moved some heavy elements' by next to nothing, and Bi's in Bi₂Se₃ by over half."], "caution": "Some of these results are doubtful; see the notes after them.", "values": {"sites": {"Ca1": {"Vzz_1e21_V_per_m2": -0.87, "asymmetry": 0.72, "isotope": "43Ca", "quadrupole_coupling_size_MHz": 0.856, "highest_NQR_line_MHz": 0.173}, "Ca2": {"Vzz_1e21_V_per_m2": 0.95, "asymmetry": 0.36, "isotope": "43Ca", "quadrupole_coupling_size_MHz": 0.939, "highest_NQR_line_MHz": 0.199}, "Au": {"Vzz_1e21_V_per_m2": 9.96, "asymmetry": 0.57, "Vzz_axis": "along b", "isotope": "197Au", "quadrupole_coupling_size_MHz": 132, "highest_NQR_line_MHz": 69.4}}}, "structure": {"cell": {"a": 13.002, "b": 4.035, "c": 8.694, "beta": 125.58}, "sites": [["Ca", "4i", 0.0818, 0, 0.384], ["Ca", "4i", 0.3272, 0, 0.9197], ["Au", "4i", 0.3769, 0, 0.3128]], "relaxed_in": "r²SCAN", "starting_structure": "a calculated one from the Alexandria database"}, "ground_state": {"method": "r²SCAN", "program": "dft", "energy_above_hull_meV_per_atom": 35, "magnetic_order": "none"}, "notes_on_the_results": {"notes": ["By Löwdin's projections in the DFT code, Au's d orbitals hold 9.69 electrons, and dxy + dx²−y² − (dxz + dyz)/2 − dz² is 0.00, with z along the axis of Vzz. These counts move charge from anions to cations, so they compare only between sites with like neighbours, and to about 0.03 electron. A positive imbalance makes Vzz more positive, but uneven p orbitals, which aren't counted, often outweigh it.", "The gradient at Au is less sure than the known error says. Those of linear gold(I) were 11 to 38% too small, and those of square-planar gold(III) up to 1.9 mm/s off, most of all where the measured one is near zero.", "At Ca1 and Ca2, a coarser mesh of k-points may change the gradient by up to a quarter, or by 0.04 × 10²¹ V/m² where it is small.", "The remaining notes are on the crystal's structure and ground state.", "Another structure of this formula, one from Alexandria in space group Pnma, lies 30 meV per atom below the crystal."]}, "run_times": {"this_property": ["r²SCAN single point with electric field gradients (6 atoms, 2,304 k-points): 56 s on 16 vCPUs (Intel Xeon).", "r²SCAN single point with electric field gradients on a coarser k-mesh as a check (6 atoms, 1,080 k-points): 98 s on 4 vCPUs (Intel Xeon).", "r²SCAN single point (6 atoms, 480 k-points): 32 s on 4 vCPUs (Intel Xeon).", "Together these used 24 vCPU-minutes."]}}